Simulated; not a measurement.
{"formula": "C2H14B2N2", "space_group": "P2_1/c", "property": "orbital make-up of the electronic states", "method": {"name": "r²SCAN+rVV10, with Löwdin's projections of the states", "program": "our DFT code", "known_error": "In our tests on 61 crystals, our DFT code and VASP agreed within 0.05 eV on a centre and 1 point on a share nine times in ten, but another choice of orbitals often changes a share by 10 to 60% of itself, and typically moves a centre by 0.1 eV, or by 0.3 for an early metal's d and 0.7 for a metal's p."}, "notes": ["Our DFT code projects the states on free atoms' orbitals, made orthogonal by Löwdin's method, and our own script averages over energy, so counts and shares are approximate.", "A shell's centre is the mean energy of the middle 80% of its filled states, over all its element's atoms, and its marks are the means around their 10% and 90% points. Its count includes its share of the bonds, so a formally empty shell has one too.", "What a shell has below the lowest energy that is counted, as in the 2s bands of N, O and F, is left out, so its count can be short.", "Energies are from the valence-band top, and states are counted down to −12 eV. A shell may have gaps between its marks, so its centre is a mean and needn't be a level. Weight in a distant band can pull a mark far out, and the centre too.", "The shares of the highest filled and the lowest empty state are means over any states that are degenerate with them. Those within 0.3 eV can differ, since a flatter band nearby can outweigh that state.", "The remaining notes are on the crystal's structure and ground state.", "In a crystal of molecules, the gap in r²SCAN+rVV10 was typically 35 to 45% narrower than by G₀W₀ in our tests."], "caution": "Some of these results are doubtful; see the notes after them.", "values": {"filled_shells": {"C 2p": {"electrons_per_atom": 3.2, "centre_eV": -3.88, "lower_mark_eV": -6.6, "upper_mark_eV": -2.1}, "H 1s": {"electrons_per_atom": 0.8, "centre_eV": -3.49, "lower_mark_eV": -9.5, "upper_mark_eV": -0.3}, "B 2p": {"electrons_per_atom": 2.3, "centre_eV": -1.31, "lower_mark_eV": -5.1, "upper_mark_eV": -0.2}, "N 2p": {"electrons_per_atom": 4.0, "centre_eV": -5.23, "lower_mark_eV": -8.7, "upper_mark_eV": -1.4}}, "shares_within_0.3_eV_of_the_valence_band_top_percent": {"H 1s": 48, "B 2p": 41, "N 2p": 8, "C 2p": 2, "the rest": 1}, "shares_within_0.3_eV_of_the_conduction_band_bottom_percent": {"H 1s": 39, "B 2p": 5, "C 2p": 5, "N 2p": 3, "the rest": 48}, "shares_of_the_highest_filled_state_percent": {"H 1s": 49, "B 2p": 40, "N 2p": 9, "C 2p": 1, "the rest": 1}, "shares_of_the_lowest_empty_state_percent": {"H 1s": 40, "B 2p": 5, "C 2p": 4, "N 2p": 3, "the rest": 48}}, "structure": {"cell": {"a": 8.562, "b": 8.43, "c": 8.78, "beta": 96.07}, "sites": [["C", "4e", 0.1447, 0.1943, 0.3077], ["C", "4e", 0.2778, 0.6171, 0.3859], ["H", "4e", 0.0555, 0.1878, 0.3869], ["H", "4e", 0.0907, 0.1681, 0.1927], ["H", "4e", 0.0938, 0.6073, 0.923], ["H", "4e", 0.1614, 0.6317, 0.7105], ["H", "4e", 0.1704, 0.6015, 0.4411], ["H", "4e", 0.1964, 0.1877, 0.8095], ["H", "4e", 0.2531, 0.594, 0.2635], ["H", "4e", 0.3206, 0.1012, 0.4588], ["H", "4e", 0.3543, 0.0884, 0.281], ["H", "4e", 0.358, 0.7031, 0.0226], ["H", "4e", 0.3669, 0.5339, 0.4345], ["H", "4e", 0.4085, 0.2066, 0.1023], ["H", "4e", 0.453, 0.0618, 0.6362], ["H", "4e", 0.4769, 0.7156, 0.6994], ["B", "4e", 0.2016, 0.6009, 0.8438], ["B", "4e", 0.4978, 0.6961, 0.8377], ["N", "4e", 0.2674, 0.0746, 0.3515], ["N", "4e", 0.3358, 0.7182, 0.9067]], "relaxed_in": "r²SCAN+rVV10", "starting_structure": "a measured one from the Crystallography Open Database"}, "ground_state": {"method": "r²SCAN+rVV10", "program": "our DFT code", "energy_above_hull_meV_per_atom": 149, "magnetic_order": "none"}, "notes_on_the_results": {"notes": ["The rest of the states lies in shells that aren't named, such as most elements' outer s, or in no orbital, as between the atoms. At the conduction-band bottom it is so large that the named shells are a poor description.", "The remaining notes are on the crystal's structure and ground state.", "Its volume ends 5% smaller than in the measured structure from which it began. The calculation leaves out thermal and zero-point expansion."]}, "run_times": {"this_property": ["Our DFT code, r²SCAN+rVV10 single point with density of states (80 atoms, 3×3×3 k-mesh, 7×7×7 k-mesh for the density of states): 94 s on 16 vCPUs (AMD EPYC)."]}}